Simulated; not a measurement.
{"formula": "C20H10BF2N3S4", "space_group": "P-1", "property": "point defect", "of": {"defect": "H vacancy", "site": ["H", "2i", 0.3384, 0.0067, 0.4935]}, "method": {"name": "r²SCAN+rVV10 supercell at one k-point, searched from several starting structures in PBEsol, corrected for its size, and set against HSE06's band edges", "program": "VASP 6.6.1, with our DFT code for the band edges and the permittivity, and pydefect 0.10.1 for the correction"}, "caution": "Some of these results are doubtful; see the notes after them.", "values": {"host_band_gap_eV": 2.39, "stable_charges": [0, -1], "transition_levels": [{"charges": "0/-1", "above_valence_band_eV": 1.67, "below_conduction_band_eV": 0.72}], "formation_energy_with_fermi_level_at_valence_band_top_eV": {"0": 2.26, "-1": 3.93}, "formation_energy_with_fermi_level_in_mid_gap_eV": 2.26, "growth_for_these_energies": {"chemical_potentials_from_elements_at_0_K_eV": {"H": -0.32}, "in_equilibrium_with": ["the phases into which the crystal would decompose, in its place", "elemental C", "solid (NH₄)₂S₅ from the Materials Project", "solid (NH₄)₂S from OQMD", "solid CH₄ from the Materials Project"]}, "unpaired_electrons": {"0": 1, "-1": 0}, "capture_of_a_carrier": {"charge_before": -1, "captures": "hole", "zero_phonon_line_eV": 1.67, "relaxation_energy_eV": 0.55, "mean_phonon_energy_meV": 113, "huang_rhys_factor": 4.9, "classical_barrier_to_nonradiative_capture_eV": 0.56, "emission_peak_if_radiative_eV": 1.11, "emission_width_at_300_K_eV": 0.6}}, "structure": {"cell": {"a": 7.409, "b": 11.928, "c": 11.904, "alpha": 64.96, "beta": 84.01, "gamma": 77.34}, "sites": [["C", "2i", 0.049, 0.4396, 0.2525], ["C", "2i", 0.0779, 0.3853, 0.1658], ["C", "2i", 0.1231, 0.293, 0.0117], ["C", "2i", 0.2055, 0.4762, 0.2662], ["C", "2i", 0.2123, 0.9823, 0.7259], ["C", "2i", 0.2243, 0.1115, 0.6675], ["C", "2i", 0.2325, 0.5267, 0.3531], ["C", "2i", 0.2409, 0.3395, 0.5668], ["C", "2i", 0.2458, 0.4682, 0.4829], ["C", "2i", 0.2586, 0.9805, 0.2328], ["C", "2i", 0.2553, 0.3805, 0.1131], ["C", "2i", 0.2627, 0.931, 0.8476], ["C", "2i", 0.2793, 0.6564, 0.4268], ["C", "2i", 0.2842, 0.0379, 0.3081], ["C", "2i", 0.2887, 0.7834, 0.4037], ["C", "2i", 0.2813, 0.328, 0.0245], ["C", "2i", 0.2809, 0.1565, 0.7462], ["C", "2i", 0.2877, 0.2857, 0.69], ["C", "2i", 0.3149, 0.9636, 0.4339], ["C", "2i", 0.3161, 0.835, 0.4837], ["H", "2i", 0.0777, 0.5492, 0.6955], ["H", "2i", 0.0991, 0.2519, 0.9507], ["H", "2i", 0.1664, 0.9295, 0.6833], ["H", "2i", 0.2341, 0.0318, 0.1343], ["H", "2i", 0.2686, 0.8353, 0.9155], ["H", "2i", 0.2817, 0.1383, 0.2683], ["H", "2i", 0.3286, 0.3388, 0.7342], ["H", "2i", 0.3384, 0.0067, 0.4935], ["H", "2i", 0.34, 0.7749, 0.5811], ["H", "2i", 0.4074, 0.3165, 0.9728], ["B", "2i", 0.2491, 0.7742, 0.205], ["N", "2i", 0.2558, 0.6471, 0.3195], ["N", "2i", 0.2621, 0.8568, 0.2806], ["N", "2i", 0.2751, 0.5518, 0.5272], ["S", "2i", 0.0567, 0.6759, 0.8946], ["S", "2i", 0.1838, 0.2305, 0.5207], ["S", "2i", 0.324, 0.0375, 0.8917], ["S", "2i", 0.3892, 0.4442, 0.1715], ["F", "2i", 0.0902, 0.8173, 0.1383], ["F", "2i", 0.403, 0.7764, 0.1278]], "relaxed_in": "r²SCAN+rVV10", "starting_structure": "a measured one from the Crystallography Open Database"}, "ground_state": {"method": "r²SCAN+rVV10", "program": "our DFT code", "energy_above_hull_meV_per_atom": 246, "magnetic_order": "none"}, "notes_on_the_results": {"notes": ["Charges from +3 to −1 were calculated, in a supercell of 160 atoms whose images lie 12.6 Å apart. There, at one mean-value k-point, away from Γ, VASP relaxed ten defect structures with PBEsol, and then, with r²SCAN+rVV10, the best at each charge that the defect held. A relaxation stops, often at its first step in the second functional, once it is predicted to gain under 4 meV more in the first or 8 meV in the second, and that gain is counted. One that runs out of steps may have up to 50 meV left. The size correction (after Kumagai and Oba) uses a static permittivity of 3.0 to 4.6 by axis. Of three sites it is on the one that is lowest at a charge of +1, by 0.18 and 0.19 eV in PBEsol. Its other charges were started only there, and on another site its levels may differ. Of the ten sites that H has, only three were calculated.", "Aligned by the mean electrostatic potential, HSE06's valence-band top lies 0.26 eV below r²SCAN+rVV10's, and its conduction-band bottom 0.35 eV above r²SCAN+rVV10's, whose gap is 1.78 eV with the supercell's settings. Unless it is said below, a deep level stays put while those edges move, so its depth changes by that edge's shift.", "At a charge of 0, with one unpaired electron and 72% of the atoms' spin on one C, its nearest C (at first 1.08 Å away) moves about 0.05 Å outwards. At a charge of −1, its nearest C (at first 1.08 Å away) moves about 0.15 Å inwards.", "By these energies the crystal can't form from F₂, H₂ and N₂ at 1000 K and 1 bar (−1.09 eV for F, −0.71 eV for H and −1.03 eV for N), so, of the growths that its competing phases allow, the one that needs the least of those gases is taken, whether or not it is the best. These energies put the crystal 246 meV per atom above its competing phases of other formulas, so it is taken as level with them, which narrows the chemical potentials' range or fixes them.", "At a charge of −1 the defect can capture a hole from the valence-band top, which frees 1.67 eV. The atoms then move, by 1.8 amu^½ Å in mass-weighted distance, and give 0.55 eV to phonons, so the emission peaks at 1.11 eV. Of that relaxation, 0.04 eV is the correction for the cell's size, mostly for the ions' polarisation beyond it. The motion and its forces are only those within the cell. By the forces that set off that motion, the phonons' mean energy is 113 meV, and so the Huang–Rhys factor is 4.9. That makes the band 0.59 eV wide at half its height in the cold, and 0.60 eV at 300 K. The two states' parabolas cross 0.56 eV up, which is the classical barrier to capture without light. Any error in HSE06's gap passes into these energies. Stiff modes rule the phonons' mean energy, so the Huang–Rhys factor is a lower bound. In our tests in GaN, this method's emission peaks were 0.15 to 0.9 eV too low.", "With the Fermi level at the valence-band top, the formation energy is 3.41 eV at a charge of +1. By these runs that charge is never stable, and in a larger cell the defect may not keep it.", "No growth is in equilibrium with so unstable a crystal. Its own atoms' chemical potentials are on average 0.25 eV higher than those that are used, and one element's may be many times that, which would shift the formation energies, but not the levels.", "The remaining notes are on the crystal's structure and ground state.", "In our tests on crystals of molecules, so narrow a gap in r²SCAN+rVV10 was typically 25 to 40% narrower than HSE06's, which may itself be too narrow."], "on_the_method": {"known_error": "This sort of defect wasn't checked systematically, but donors' levels deeper than 0.1 eV were 0.4 eV from measured ones on average, and anion vacancies' 0.6 eV; formation energies were 0.5 eV off for Schottky and Frenkel pairs, nearly all in halides, and a like calculation of neutral oxygen vacancies was 0.8 eV off."}}, "run_times": {"this_property": ["Our DFT code, r²SCAN single point, 2 runs (80 atoms): 18 s (45 k-points) and 25 s (12 k-points) on 16 vCPUs.", "Our DFT code, r²SCAN single point with band energies, 3 runs (80 atoms): from 16 s (24 k-points, bands at 4 k-points) to 48 s (12 k-points, bands at 45 k-points) on 16 vCPUs, summing to 1.7 min.", "Our DFT code, HSE06 single point with band energies (80 atoms, 8 k-points, bands at 2 k-points): 6.6 min on 32 vCPUs (Intel Xeon).", "Our DFT code, r²SCAN DFPT Γ-point phonons, permittivity and Born charges with their ground state (80 atoms, 24 k-points, further k-points of its own for the field's response): 16 min on 16 vCPUs (Intel Xeon).", "pydefect, finite-size charge corrections, 11 runs: 2 to 3 s each on 4 vCPUs, summing to 23 s.", "Its runs, timed or not, include those on the perfect crystal, and any on an element, but not those behind its hull of competing phases."]}}